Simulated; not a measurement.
{"material": "amorphous Si₀.₆Hf₀.₄O₂ on GaN", "family": "amorphous insulators on GaN and silicon carbide", "design": {"channel": "GaN", "host": "Si", "guest": "Hf", "share": 0.4, "nitrogen": 0}, "what": "one cell of amorphous Si₀.₆Hf₀.₄O₂", "formula": "Hf14O70Si21", "method": "Quenched from the melt with the learned potential PET-MAD, which also gave the vibrations, and relaxed with its cell in r²SCAN (our DFT code). The gap with vibrations is from one snapshot, so its difference from the gap at rest is noisy. A gap is at Γ. It passes over one filled level for every 20 anions, and up to as many empty ones that are spread over fewer than ten atoms. The optical permittivity is from r²SCAN in VASP.", "check_against_measurements": {"summary": "Barriers for holes were compared with 18 photoemission values from three groups, mostly of simple oxides on GaN. A change of insulator within one group's values was 0.63 eV off, against 1.03 eV for predicting no change, but among the metal oxides alone it was hardly better than predicting no change. Barriers for electrons failed the same check (1.6 eV off, no better than no change), and oxynitrides, the interface's own dipole and the other properties are unchecked.", "properties": {"barrier for holes": {"bar": "missed, with an error in a change of 0.63 eV, where 0.5 was allowed and predicting no change gives 1.03", "least_change_taken_as_resolved": "0.65 eV"}}, "failed": {"barrier for electrons": "an error in a change of 1.63 eV, against a bar of 0.50 and 1.60 for predicting no change"}}, "known_limit": "Against 12 measured cases on GaN and SiC, ten of this method's conduction edges were within about 0.8 eV, as often high as low. MgO's was about 3 eV too low, and that of an oxide of Al and Ti 1.5 eV too high. So a change in the barrier for electrons between insulators was no better than predicting none.", "caveats": ["By our own rule, a cell is partly crystallised if its cations' strongest Bragg peak is over half a perfect crystal's. Glassy ones have 0.15 to 0.4 of it, and some lie between.", "The hybrid's gaps of these glasses can miss those of real films by about 2 eV either way. Silica's is 9.9 eV against a measured 8.9 (Afanas'ev and Stesmans, 2000), and MgO's barriers on GaN are 2.3 eV for holes and 0.1 for electrons, against a measured 1.2 and 2.8 (Supardan and colleagues, 2019)."], "quench_ps": 13.8, "partly_crystallised": false, "density_g_cm3": 4.402, "optical_permittivity_zz": 2.641, "gap_ev": {"r2scan": 5.438, "hse06": 6.586, "dielectric_dependent_pbe0": 8.659, "dielectric_dependent_pbe0_with_vibrations": 7.984}, "cations": {"Hf": {"anions_around": 5.929, "median_bond_angstrom": 2.085}, "Si": {"anions_around": 4.0, "median_bond_angstrom": 1.623}}, "largest_force_left_ev_angstrom": 0.046, "structure_from_learned_potential": {"lattice_angstrom": [[11.784, 0.0, 0.0], [0.0, 11.784, 0.0], [0.0, 0.0, 11.784]], "sites_fractional": [["O", 0.181, 0.4983, 0.3501], ["Hf", 0.3241, 0.4976, 0.9725], ["Si", 0.389, 0.0415, 0.3487], ["O", 0.4111, 0.435, 0.1377], ["Hf", 0.3139, 0.8374, 0.5214], ["Hf", 0.1623, 0.3191, 0.6896], ["O", 0.0126, 0.943, 0.8867], ["O", 0.3658, 0.1732, 0.0342], ["O", 0.565, 0.1506, 0.9459], ["O", 0.224, 0.3547, 0.0603], ["O", 0.7162, 0.2188, 0.3004], ["O", 0.6734, 0.9024, 0.9622], ["O", 0.7612, 0.1712, 0.7862], ["Si", 0.6047, 0.295, 0.3229], ["O", 0.0066, 0.8007, 0.7162], ["Si", 0.0251, 0.9323, 0.7514], ["Hf", 0.0765, 0.6913, 0.6156], ["Si", 0.1054, 0.3273, 0.9932], ["Hf", 0.8268, 0.6118, 0.7864], ["Hf", 0.4721, 0.2481, 0.8205], ["O", 0.8937, 0.1405, 0.1973], ["O", 0.9075, 0.4149, 0.5074], ["O", 0.374, 0.3626, 0.872], ["O", 0.4689, 0.5767, 0.9942], ["O", 0.5126, 0.2472, 0.2242], ["Hf", 0.3369, 0.2846, 0.1742], ["Si", 0.741, 0.3077, 0.8021], ["O", 0.9309, 0.0065, 0.6843], ["O", 0.359, 0.9668, 0.6439], ["Si", 0.4969, 0.1927, 0.5436], ["O", 0.2088, 0.0077, 0.9737], ["O", 0.5634, 0.2714, 0.4541], ["O", 0.9478, 0.592, 0.8936], ["O", 0.7606, 0.7602, 0.8046], ["O", 0.8169, 0.3805, 0.7098], ["Si", 0.7662, 0.1091, 0.2372], ["O", 0.1289, 0.8052, 0.0169], ["Si", 0.1315, 0.694, 0.0969], ["Si", 0.2699, 0.0444, 0.7208], ["O", 0.1453, 0.7879, 0.4874], ["O", 0.0085, 0.2825, 0.6539], ["O", 0.4133, 0.1171, 0.4617], ["O", 0.5628, 0.6051, 0.1974], ["Si", 0.2535, 0.3984, 0.4112], ["Si", 0.0948, 0.9343, 0.9965], ["O", 0.2623, 0.2976, 0.3203], ["O", 0.5412, 0.6037, 0.4724], ["O", 0.2079, 0.3612, 0.5331], ["O", 0.0194, 0.616, 0.4599], ["Si", 0.9516, 0.5441, 0.0242], ["O", 0.868, 0.1014, 0.9826], ["O", 0.0036, 0.6403, 0.1053], ["O", 0.6823, 0.0807, 0.1254], ["O", 0.328, 0.6747, 0.4408], ["O", 0.4283, 0.9717, 0.0333], ["Si", 0.7301, 0.4536, 0.9863], ["O", 0.5141, 0.995, 0.2956], ["Hf", 0.6468, 0.5935, 0.3442], ["Si", 0.9611, 0.1155, 0.0804], ["O", 0.2245, 0.1655, 0.6828], ["O", 0.3503, 0.106, 0.2336], ["O", 0.9041, 0.6044, 0.6295], ["Si", 0.2803, 0.6056, 0.7047], ["O", 0.0195, 0.4274, 0.0276], ["O", 0.1316, 0.3313, 0.859], ["O", 0.6703, 0.7638, 0.3301], ["O", 0.6334, 0.4253, 0.3148], ["O", 0.1566, 0.5469, 0.6697], ["O", 0.8199, 0.2083, 0.5617], ["O", 0.3831, 0.5603, 0.6254], ["Hf", 0.507, 0.0882, 0.1291], ["Si", 0.5214, 0.5168, 0.1051], ["Si", 0.9005, 0.5513, 0.4976], ["O", 0.6203, 0.4293, 0.0614], ["O", 0.1594, 0.7364, 0.2245], ["O", 0.5844, 0.1037, 0.6102], ["O", 0.6987, 0.932, 0.5525], ["O", 0.6093, 0.334, 0.7864], ["O", 0.2514, 0.7365, 0.6641], ["O", 0.4347, 0.2484, 0.6515], ["O", 0.7593, 0.002, 0.3211], ["O", 0.4912, 0.855, 0.5065], ["O", 0.5464, 0.8252, 0.7713], ["Si", 0.888, 0.3192, 0.6034], ["Hf", 0.7805, 0.0661, 0.6415], ["Hf", 0.7134, 0.0678, 0.9369], ["Si", 0.6651, 0.8515, 0.8363], ["O", 0.8235, 0.5159, 0.066], ["O", 0.6909, 0.9767, 0.7703], ["O", 0.7122, 0.5314, 0.8733], ["O", 0.2998, 0.5885, 0.8344], ["O", 0.7789, 0.3347, 0.9328], ["O", 0.0544, 0.2103, 0.0451], ["Hf", 0.6399, 0.9062, 0.3888], ["Hf", 0.1641, 0.6599, 0.3667], ["O", 0.7991, 0.5883, 0.4207], ["O", 0.3055, 0.9412, 0.3907], ["Hf", 0.5424, 0.936, 0.6442], ["O", 0.0285, 0.9958, 0.0988], ["Si", 0.3363, 0.0511, 0.9718], ["Si", 0.4129, 0.5698, 0.4913], ["O", 0.1589, 0.9638, 0.7268], ["O", 0.3561, 0.0748, 0.8323], ["O", 0.3806, 0.4541, 0.4269], ["O", 0.2166, 0.5992, 0.055]]}, "structure_after_r2scan": {"lattice_angstrom": [[11.901, -0.381, -0.19], [-0.381, 11.952, 0.164], [-0.19, 0.164, 11.178]], "sites_fractional": [["O", 0.1762, 0.4747, 0.3517], ["Hf", 0.3061, 0.4837, 0.9493], ["Si", 0.387, 0.0393, 0.3418], ["O", 0.4173, 0.4327, 0.1129], ["Hf", 0.3052, 0.8383, 0.5168], ["Hf", 0.1837, 0.3113, 0.7132], ["O", 0.0048, 0.9374, 0.8999], ["O", 0.3736, 0.1822, 0.0179], ["O", 0.5723, 0.1481, 0.9531], ["O", 0.223, 0.3574, 0.0661], ["O", 0.7284, 0.2486, 0.3015], ["O", 0.6782, 0.9133, 0.9904], ["O", 0.7625, 0.172, 0.7862], ["Si", 0.6122, 0.3093, 0.3222], ["O", 0.9873, 0.7922, 0.7241], ["Si", 0.0135, 0.925, 0.7578], ["Hf", 0.0651, 0.706, 0.5982], ["Si", 0.0979, 0.3113, 0.0131], ["Hf", 0.853, 0.6516, 0.7899], ["Hf", 0.4671, 0.2434, 0.8298], ["O", 0.8965, 0.1258, 0.2374], ["O", 0.9017, 0.422, 0.4906], ["O", 0.3475, 0.3461, 0.841], ["O", 0.4532, 0.5666, 0.9477], ["O", 0.5203, 0.2516, 0.2204], ["Hf", 0.3458, 0.284, 0.1739], ["Si", 0.7409, 0.3059, 0.794], ["O", 0.9231, 0.998, 0.6856], ["O", 0.3481, 0.9619, 0.6439], ["Si", 0.5062, 0.1835, 0.5428], ["O", 0.1978, 0.0163, 0.9962], ["O", 0.5708, 0.2757, 0.4583], ["O", 0.9677, 0.6025, 0.9034], ["O", 0.7678, 0.7767, 0.8354], ["O", 0.8184, 0.372, 0.6962], ["Si", 0.765, 0.1255, 0.2681], ["O", 0.1225, 0.8063, 0.0361], ["Si", 0.1529, 0.6852, 0.0934], ["Si", 0.2597, 0.0363, 0.7159], ["O", 0.1405, 0.7924, 0.4709], ["O", 0.028, 0.3184, 0.6505], ["O", 0.4168, 0.1129, 0.4578], ["O", 0.5632, 0.6155, 0.1603], ["Si", 0.2671, 0.3964, 0.4193], ["Si", 0.087, 0.9325, 0.0182], ["O", 0.2857, 0.2964, 0.3303], ["O", 0.5414, 0.6299, 0.4629], ["O", 0.2435, 0.3623, 0.5551], ["O", 0.998, 0.63, 0.4311], ["Si", 0.9658, 0.5337, 0.032], ["O", 0.8774, 0.1075, 0.0041], ["O", 0.0341, 0.613, 0.1285], ["O", 0.6873, 0.0897, 0.1463], ["O", 0.3243, 0.6822, 0.4397], ["O", 0.4181, 0.9774, 0.0444], ["Si", 0.7412, 0.4608, 0.973], ["O", 0.5084, 0.9958, 0.2941], ["Hf", 0.6375, 0.6106, 0.3255], ["Si", 0.9639, 0.1065, 0.117], ["O", 0.2152, 0.1546, 0.6775], ["O", 0.3505, 0.1108, 0.2241], ["O", 0.9032, 0.6085, 0.6226], ["Si", 0.2575, 0.5941, 0.6727], ["O", 0.0178, 0.4138, 0.0247], ["O", 0.116, 0.2834, 0.8776], ["O", 0.6692, 0.7812, 0.3169], ["O", 0.6226, 0.4408, 0.3076], ["O", 0.1554, 0.5697, 0.5717], ["O", 0.8463, 0.2039, 0.5572], ["O", 0.3849, 0.5799, 0.6305], ["Hf", 0.5146, 0.0965, 0.1276], ["Si", 0.5202, 0.5228, 0.0679], ["Si", 0.8892, 0.555, 0.4844], ["O", 0.6202, 0.4448, 0.0312], ["O", 0.2115, 0.7067, 0.2225], ["O", 0.5956, 0.0958, 0.6023], ["O", 0.6876, 0.9143, 0.5718], ["O", 0.6083, 0.3258, 0.7836], ["O", 0.2345, 0.7293, 0.6798], ["O", 0.441, 0.2188, 0.6576], ["O", 0.7375, 0.0358, 0.3755], ["O", 0.4816, 0.8582, 0.51], ["O", 0.5496, 0.8231, 0.7946], ["Si", 0.9025, 0.3253, 0.5971], ["Hf", 0.7805, 0.0665, 0.6356], ["Hf", 0.7223, 0.0757, 0.9495], ["Si", 0.6702, 0.8573, 0.861], ["O", 0.8351, 0.5115, 0.0695], ["O", 0.6928, 0.9809, 0.7848], ["O", 0.7417, 0.542, 0.8541], ["O", 0.2266, 0.5091, 0.7824], ["O", 0.7792, 0.3392, 0.931], ["O", 0.0613, 0.2063, 0.1008], ["Hf", 0.6252, 0.9043, 0.3983], ["Hf", 0.1596, 0.6321, 0.3688], ["O", 0.7815, 0.5924, 0.4137], ["O", 0.298, 0.9398, 0.3783], ["Hf", 0.5402, 0.9326, 0.6592], ["O", 0.0222, 0.9861, 0.1257], ["Si", 0.327, 0.0526, 0.9797], ["Si", 0.4156, 0.5892, 0.4892], ["O", 0.1471, 0.9512, 0.7263], ["O", 0.3458, 0.065, 0.8344], ["O", 0.3859, 0.4745, 0.421], ["O", 0.2211, 0.6089, 0.0095]]}, "run_times": ["r²SCAN and HSE06 on the channel's crystal in our DFT code (4 atoms): 11 s on 16 vCPUs (Intel Xeon).", "melt, quench and vibrations of the glass with PET-MAD, 6 runs (105 atoms): 2,410 to 2,754 s each on 4 vCPUs (AMD EPYC).", "r²SCAN relaxation of the glass in our DFT code, 6 runs (105 atoms): 123 to 707 s each on 16 vCPUs (AMD EPYC, Intel Xeon).", "levels of the glass in our DFT code, once with HSE06 and twice with dielectric-dependent PBE0, 6 runs (105 atoms): 325 to 522 s each on 16 vCPUs (AMD EPYC).", "melt and quench of the insulator on the channel with PET-MAD, 10 runs (291 atoms): 1,073 to 6,388 s each on 16 vCPUs (AMD EPYC, Intel Xeon).", "r²SCAN relaxation of the stack in our DFT code, 10 runs (381 atoms): 471 to 1,426 s each on 16 vCPUs (AMD EPYC, Intel Xeon)."]}